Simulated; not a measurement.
{"formula": "SrNb2O6", "space_group": "P2_1/c", "property": "vacancy", "of": {"defect": "Nb vacancy", "site": ["Nb", "4e", 0.4765, 0.0336, 0.3573], "charge": 0}, "method": {"name": "r²SCAN supercell, relaxed in a fixed cell", "program": "our DFT code", "known_error": "In 25 pure metals the vacancy's energy was 0.3 eV from the measured one on average and up to 1.1 eV off, and five vacancies other than O's in compounds with a gap were 0.2 to 1.1 eV too low; no alloy or metallic compound was checked, and of magnetic compounds only two oxides, whose O vacancies were 0.3 and 0.9 eV too high."}, "notes": ["It is in a supercell of 72 atoms that repeats every 9.5 Å.", "In the compound the chemical potential of Nb is at most its element's, and wherever it is lower, the vacancy costs less by as much.", "Only the neutral defect was calculated, though in a crystal with a gap a charged one may cost less.", "An element's sites are numbered in the order in which the structure lists them.", "The remaining notes are on the crystal's structure and ground state.", "In a wide-gap oxide of Ti, V, Nb, Ta, Mo or W, the gap in r²SCAN is typically 0 to 15% below the measured edge of absorption, by our tests."], "caution": "Some of these results are doubtful; see the notes after them.", "values": {"formation_energy_with_its_atom_put_in_its_element_eV": 13.99, "the_same_with_no_atom_moved_eV": 19.24, "element_as": "bcc Nb (space group Im-3m)", "change_of_net_moment_muB": 1.0, "is_lower_by_another_search": true}, "structure": {"cell": {"a": 7.717, "b": 5.601, "c": 11.046, "beta": 90.32}, "sites": [["Sr", "4e", 0.2499, 0.0352, 0.0391], ["Nb", "4e", 0.0122, 0.5258, 0.144], ["Nb", "4e", 0.4765, 0.0336, 0.3573], ["O", "4e", 0.0336, 0.7187, 0.9743], ["O", "4e", 0.0483, 0.6373, 0.712], ["O", "4e", 0.2486, 0.1408, 0.3711], ["O", "4e", 0.2508, 0.0328, 0.6462], ["O", "4e", 0.4491, 0.6421, 0.7129], ["O", "4e", 0.4668, 0.7195, 0.9743]], "relaxed_in": "r²SCAN", "starting_structure": "a measured one from the Crystallography Open Database"}, "ground_state": {"method": "r²SCAN", "program": "our DFT code", "energy_above_hull_meV_per_atom": 0, "magnetic_order": "none"}, "notes_on_the_results": {"notes": ["Of the sites that DFT relaxed, the cheapest is Nb2.", "Relaxing moves the nearest atoms: 6 O by between 0.98 Å inwards and 0.31 Å outwards. That counts only the distance from the site, and the whole move is up to 1.69 Å. The distances that shorten by 0.4 Å or more, to under 3.6 Å, are 2 O–O from 2.84 to 1.35 Å, 1 O–Sr from 4.22 to 3.48 Å, 1 Nb–O from 3.79 to 3.31 Å, 1 Nb–O from 4.74 to 3.51 Å, 1 O–O from 2.92 to 2.28 Å, 1 O–O from 3.99 to 2.82 Å and 3 more, which may include new bonds.", "The crystal's gap in r²SCAN is 3.53 eV, and the vacancy leaves 1.0 electrons in it, about 0.4 eV above the valence band, and 1.0 empty states in it, about 2.2 eV above the valence band.", "A learned potential (PET-OMat) gave DFT its first guesses. It also pushed the atoms around this vacancy to look for other minima, and the lowest that it reached in that way led DFT to the same energy as another starting structure. 12 further starting structures for DFT had a new bond or two between the vacancy's anions. Those gave no clearly lower form. Also relaxed: Nb1 from its first guess, 0.15 eV higher (its largest move is O's 1.77 Å and its shortest new contact is O–O at 1.30 Å); Nb2 from a starting structure with bonded anions, 0.60 eV higher (its largest move is O's 1.66 Å, its shortest new contact is O–O at 1.34 Å and its highest filled level lies about 0.5 eV above the valence band); Nb1 from a starting structure with bonded anions, 1.21 eV higher (its largest move is O's 1.49 Å and its shortest new contact is O–O at 1.27 Å); Nb2 from a starting structure with bonded anions, 1.26 eV higher; Nb1 from a starting structure with bonded anions, 1.43 eV higher; Nb1 from a starting structure with bonded anions, 1.57 eV higher; Nb2 from a starting structure with bonded anions, 1.63 eV higher; Nb2 from a starting structure with bonded anions, 1.81 eV higher; Nb1 from a starting structure with bonded anions, 1.89 eV higher; Nb2 from a starting structure with bonded anions, 1.97 eV higher; Nb2 from the undistorted crystal, 2.44 eV higher; Nb1 from the undistorted crystal, 3.40 eV higher.", "Our separate study of its charges, by VASP in the same functional, gave the neutral vacancy 13.50 eV against its element. So a lower form may have been missed here, though that study's supercell and single k-point may account for a few tenths of an eV."]}, "run_times": {"this_property": ["The learned potential PET-OMat, relaxations of a supercell with a vacancy (71 atoms, 2 defect positions): 2.8 min on 16 vCPUs (AMD EPYC).", "Our DFT code, r²SCAN relaxation in a fixed cell, 31 runs (71 atoms, 9 k-points): from 33 s (10 steps) to 10 min (spin-polarised, 12 steps) on 16 vCPUs, summing to 89 min.", "Our DFT code, r²SCAN relaxation in a fixed cell, 6 runs (9 k-points): from 4 s (72 atoms, 6 steps) to 11 s (71 atoms, spin-polarised, 20 steps) on one H100 GPU, summing to 42 s.", "Our DFT code, r²SCAN single point, 34 runs (71 atoms, 9 k-points, spin-polarised): 23 s to 2.7 min each on 16 vCPUs, summing to 36 min.", "Our DFT code, r²SCAN single point, 4 runs: from 13 s (36 atoms, 18 k-points) to 2.6 min (71 atoms, 9 k-points, spin-polarised) on 4 vCPUs, summing to 5.8 min.", "Our DFT code, r²SCAN single point, 4 runs (71 atoms, spin-polarised): from 4 s (9 k-points) to 5 s (18 k-points) on one H100 GPU, summing to 19 s.", "Together these used 35 vCPU-hours and 61 s of an H100.", "Its runs, timed or not, include those on the perfect crystal, but not any shared ones behind its element's energy."]}}